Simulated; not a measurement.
{"reaction": "TiCl3(NEt2) → TiCl3 + NEt2", "what": "Loss of NEt2 from trichloro(diethylamido)titanium as a radical, in the gas", "ligands": {"NEt2": "diethylamido"}, "about": "Each species is calculated as one uncharged molecule in vacuum, in its lowest form found, whatever its form in a real solid, liquid or vapour. Molecules are chosen to fill series, and some have never been made.", "series": ["Loss of NEt2 from MCl3(NEt2) as a radical, in the gas", "Loss of X from TiCl3X as a radical, in the gas", "Loss of NEt2 from Ti(NEt2)Z3 as a radical, in the gas"], "method": {"program": "The DFT code, in Gaussian basis sets, with all electrons and scalar relativity (X2C).", "structures": "Shapes, conformers and spins were searched with the learned potential OrbMol-v2. The lowest few of each spin were then relaxed in PBE0-D3(BJ), which also gave the harmonic vibrations. That used x2c-TZVPPall on C and H, and the energies' basis on other atoms.", "energies": "Single points on those structures, each with a search for lower electronic states, in x2c-TZVPPall (quadruple zeta from K on) with added diffuse functions, and with no counterpoise correction. Open shells are unrestricted, and so is a singlet where that lowers it. Each species has the spin that is lowest in ωB97M-V, which is the main method. ωB97M(2) is a double hybrid. Its second-order term can fail badly for a partly filled d shell, above all in the first row.", "CCSD(T)": "On restricted Hartree–Fock orbitals, in x2c-TZVPPall, plus MP2's change on going to x2c-QZVPPall with added diffuse functions. Hf to Hg instead have cc-pwCVTZ-PP and cc-pwCVQZ-PP, with core potentials. The valence is correlated, with any shells just under it, and the rest is frozen. It isn't extrapolated to a complete basis.", "thermal_terms": "An ideal gas at 1 bar, of rigid rotors with PBE0-D3(BJ)'s unscaled harmonic vibrations. The entropy of modes under about 100 cm⁻¹ is damped by Grimme's formula. Only one conformer counts, so entropies and free energies of floppy molecules are rough. All the methods share these terms, and the spin–orbit shift.", "charges_and_bond_orders": "Intrinsic charges and spin populations come from the DFT code's own form of intrinsic atomic orbitals, and bond orders are Wiberg–Mayer indices in similar orbitals.", "spin_orbit_coupling": "Only degenerate radicals' first-order lowering is counted, from their PBE0 orbitals, or for a free atom from the DFT code's built-in PBE atom."}, "check_against_measurements": "This reaction counts as unchecked, as the check had too few cases like it. On 30 measured transition metals' bond enthalpies (nearly all to F, Cl or methyl, and none of them to Zr or Hf), ωB97M-V is off by a mean of 18 kJ/mol (4.8%), and passes the marks that were set beforehand.", "check_of_the_search": "Of 139 random reactions that were searched again, with 2.5 times the effort and other random starts, 0 of 263 species and 2 of 32 saddles came out over 4 kJ/mol lower. The largest fall in a barrier was 41 kJ/mol (13%). The reaction enthalpies moved by a mean of 0.1 kJ/mol (0.04%). That leaves out 1 whose repeat hadn't ended.", "doubts": ["Some of these results are doubtful; see the notes after them."], "products_less_reactants": {"enthalpy_at_298_K_kJ_per_mol": {"ωB97M-V": 279.7, "PBE0-D3(BJ)": 289.1, "r²SCAN-D4": 307.0, "ωB97M(2)": 317.0, "CCSD(T)": 323.6}, "agreement": "The 5 values agree on its sign. They span 44 kJ/mol, or 16% of ωB97M-V's.", "its_parts_kJ_per_mol": {"ωB97M-V electronic energy": 292.7, "spin–orbit shift": 0.0, "PBE0-D3(BJ) zero-point energy": -14.2, "heating to 298 K": 1.2}, "PBE0-D3(BJ)_entropy_at_298_K_J_per_mol_K": 182, "ωB97M-V_Gibbs_energy_at_1_bar_kJ_per_mol": {"298 K": 226, "500 K": 188, "700 K": 151}, "D3(BJ)_dispersion's_part_of_PBE0's_value_kJ_per_mol": 25.1}, "the_broken_bond_in_PBE0-D3(BJ)": {"ligand": "NEt2", "distances_Å": {"Ti–N": 1.82}, "bond_order": 1.22, "relaxed_force_constant_N_per_m": 397, "ligand's_intrinsic_charge_e": -0.07, "ligand's_Bader_charge_e": -0.29, "electronic_energy_to_part_the_unrelaxed_fragments_kJ_per_mol": 344, "their_relaxation_afterwards_kJ_per_mol": {"the rest": -23, "the ligand": -19}}, "ceilings_on_the_rate": {"method": "A rough ceiling, as no path was searched: the equilibrium constant, times the rate at which the two products would rejoin if every collision of hard spheres 5 Å across did so, and at most kT/h. A barrier to rejoining, a change of spin or the need to line up makes the real rate lower, perhaps by powers of ten. It's the forward rate alone, in the high-pressure limit, so a small molecule at a reactor's pressure can be far slower, and a surface far faster. The rates aren't checked against measurements, and an error of 10 kJ/mol changes one 8-fold at 300 °C. The methods share their entropies, whose error can be tenfold too, and isn't in the spread.", "200 °C": {"log10_of_the_rate_per_s": {"ωB97M-V": -11.5, "PBE0-D3(BJ)": -12.6, "r²SCAN-D4": -14.5, "ωB97M(2)": -15.7, "CCSD(T)": -16.4}, "spread_across_methods_in_powers_of_ten": 4.8, "in_ωB97M-V": {"set_by": "the products' parting", "ΔH_kJ_per_mol": 278, "log10_of_the_prefactor_of_exp(−ΔH/RT)_per_s": 19.2}}, "300 °C": {"log10_of_the_rate_per_s": {"ωB97M-V": -6.2, "PBE0-D3(BJ)": -7.0, "r²SCAN-D4": -8.7, "ωB97M(2)": -9.6, "CCSD(T)": -10.2}, "spread_across_methods_in_powers_of_ten": 4.0, "in_ωB97M-V": {"set_by": "the products' parting", "ΔH_kJ_per_mol": 277, "log10_of_the_prefactor_of_exp(−ΔH/RT)_per_s": 19.1}}, "400 °C": {"log10_of_the_rate_per_s": {"ωB97M-V": -2.4, "PBE0-D3(BJ)": -3.1, "r²SCAN-D4": -4.5, "ωB97M(2)": -5.3, "CCSD(T)": -5.8}, "spread_across_methods_in_powers_of_ten": 3.4, "in_ωB97M-V": {"set_by": "the products' parting", "ΔH_kJ_per_mol": 276, "log10_of_the_prefactor_of_exp(−ΔH/RT)_per_s": 19.0}}}, "species": [{"species": "TiCl3(NEt2)", "name": "trichloro(diethylamido)titanium", "formula": "C4H10Cl3NTi", "spin": "singlet", "starts_relaxed": {"by the learned potential": 32, "by DFT, until clearly higher": 3}, "in_PBE0-D3(BJ)": {"bonds_to_the_centre": [{"ligand": "Cl", "count": 1, "distances_Å": {"Ti–Cl": 2.19}, "bond_order": 1.01, "relaxed_force_constant_N_per_m": 241, "ligand's_intrinsic_charge_e": -0.36}, {"ligand": "Cl", "count": 2, "distances_Å": {"Ti–Cl": 2.209}, "bond_order": 0.93, "relaxed_force_constant_N_per_m": 229, "ligand's_intrinsic_charge_e": -0.4}, {"ligand": "NEt2", "count": 1, "distances_Å": {"Ti–N": 1.82}, "bond_order": 1.22, "relaxed_force_constant_N_per_m": 397, "ligand's_intrinsic_charge_e": -0.07}], "angles_degrees": {"Cl–Ti–Cl": [111, 112], "Cl–Ti–N": [107, 108]}, "centre's_charge_e": {"intrinsic": 1.22, "Bader": 2.07}, "dipole_moment_D": 4.53, "highest_filled_level_eV": -7.56, "orbital_gap_eV": 4.82, "zero_point_energy_kJ_per_mol": 376.6, "entropy_at_298_K_J_per_mol_K": 488, "strongest_harmonic_infrared_bands_[cm⁻¹,km/mol]": [[404, 58], [469, 84], [488, 136], [511, 67], [3139, 66]], "atoms_Å": "Ti 0.000 0.000 0.000; Cl 0.101 1.144 1.865; Cl -1.415 -1.686 0.182; Cl -0.526 1.285 -1.719; C 3.320 -2.006 0.981; C 2.889 -0.644 0.463; N 1.658 -0.689 -0.303; C 1.661 -1.443 -1.551; C 2.588 -0.869 -2.604; H 3.561 -2.694 0.170; H 4.213 -1.898 1.598; H 2.533 -2.454 1.589; H 3.681 -0.207 -0.155; H 2.732 0.037 1.299; H 0.637 -1.453 -1.947; H 1.894 -2.492 -1.339; H 2.335 0.171 -2.811; H 3.632 -0.918 -2.291; H 2.494 -1.437 -3.531"}}, {"species": "TiCl3", "name": "titanium trichloride", "formula": "Cl3Ti", "spin": "doublet", "⟨S²⟩_in_ωB97M-V": 0.753, "starts_relaxed": {"by the learned potential": 16, "by DFT, until clearly higher": 5}, "in_PBE0-D3(BJ)": {"bonds_to_the_centre": [{"ligand": "Cl", "count": 3, "distances_Å": {"Ti–Cl": 2.19}, "bond_order": 0.99, "relaxed_force_constant_N_per_m": 248, "ligand's_intrinsic_charge_e": -0.4}], "angles_degrees": {"Cl–Ti–Cl": [120]}, "centre's_charge_e": {"intrinsic": 1.18, "Bader": 1.81}, "centre's_intrinsic_spin_population": 1.08, "dipole_moment_D": 0.0, "highest_filled_level_eV": -7.67, "orbital_gap_eV": 4.49, "zero_point_energy_kJ_per_mol": 9.9, "entropy_at_298_K_J_per_mol_K": 333, "strongest_harmonic_infrared_bands_[cm⁻¹,km/mol]": [[503, 340]], "atoms_Å": "Ti 0.000 0.000 0.000; Cl 0.498 -2.129 0.122; Cl -1.982 0.623 -0.694; Cl 1.484 1.506 0.572"}}, {"species": "NEt2", "name": "diethylaminyl radical", "formula": "C4H10N", "smiles": "CC[N]CC", "spin": "doublet", "⟨S²⟩_in_ωB97M-V": 0.754}], "notes_on_the_results": {"doubts": ["ωB97M-V's reaction energy is 44 kJ/mol below CCSD(T)'s 337 (both electronic), so the main value is unsure."]}, "run_times": ["search over shapes, conformers and spins, with the learned potential OrbMol-v2, 3 runs (4 to 19 atoms): 17 to 162 s each on 4 vCPUs (AMD EPYC).", "PBE0-D3(BJ) relaxations and vibrations, in the DFT code (19 atoms): 720 s on 8 vCPUs (AMD EPYC).", "single points in four functionals, with PBE0's charges and bond orders, in the DFT code (19 atoms): 221 s on 8 vCPUs (AMD EPYC).", "PBE0-D3(BJ) relaxations and vibrations, in the DFT code, 2 runs (4 to 15 atoms): 48 to 280 s each on 4 vCPUs (AMD EPYC).", "single points in four functionals, with PBE0's charges and bond orders, in the DFT code, 2 runs (4 to 15 atoms): 59 to 64 s each on 4 vCPUs (AMD EPYC).", "CCSD(T) in a triple-zeta basis, and MP2 in a quadruple-zeta one, in the DFT code (19 atoms): 597 s on 32 vCPUs (AMD EPYC).", "CCSD(T) in a triple-zeta basis, and MP2 in a quadruple-zeta one, in the DFT code (4 atoms): 104 s on 8 vCPUs (AMD EPYC).", "CCSD(T) in a triple-zeta basis, and MP2 in a quadruple-zeta one, in the DFT code (15 atoms): 129 s on 16 vCPUs (AMD EPYC).", "PBE0-D3(BJ) single points of the two unrelaxed fragments, in the DFT code (4 atoms): 14 s on 8 vCPUs (AMD EPYC)."]}